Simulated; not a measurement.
{"formula": "Pb3O5", "space_group": "Cmce", "property": "band gap under pressure", "method": {"name": "r²SCAN, from cells of slightly less and more volume with the shape and atoms relaxed, at 0 K", "program": "dft", "known_error": "In our tests of r²SCAN on nine mostly stiff crystals without moments, the gap's dE/d ln V was on average 1.0 eV from the measured one and its dE/dP 7 meV per GPa, though a soft crystal's error per GPa can be many times that."}, "notes": ["The slopes leave out spin–orbit coupling, which can change them.", "The remaining notes are on the crystal's structure and ground state.", "The gap in r²SCAN is typically 20 to 30% too narrow, by our tests."], "caution": "Some of these results are doubtful; see the notes after them.", "values": {"gap_slope_with_pressure_meV_per_GPa": 28.0, "gap_slope_with_log_volume_eV": -2.94, "least_direct_gap_slope_with_log_volume_eV": -2.95, "hydrostatic_bulk_modulus_GPa": 105}, "structure": {"cell": {"a": 7.918, "b": 22.61, "c": 10.901}, "sites": [["Pb", "4a", 0, 0, 0], ["Pb", "4b", 0.5, 0, 0], ["Pb", "8e", 0.25, 0.0806, 0.25], ["Pb", "8e", 0.25, 0.2626, 0.25], ["Pb", "8e", 0.25, 0.4202, 0.25], ["Pb", "8f", 0, 0.1651, 0.0007], ["Pb", "8f", 0, 0.1739, 0.5072], ["O", "8f", 0, 0.0756, 0.1054], ["O", "8f", 0, 0.0754, 0.8361], ["O", "8f", 0, 0.0883, 0.4254], ["O", "8f", 0, 0.2434, 0.6692], ["O", "16g", 0.2029, 0.2015, 0.3931], ["O", "16g", 0.2153, 0.0085, 0.6233], ["O", "16g", 0.2236, 0.1547, 0.6255]], "relaxed_in": "r²SCAN", "starting_structure": "a calculated one from the Materials Project"}, "ground_state": {"method": "r²SCAN", "program": "dft", "energy_above_hull_meV_per_atom": 53, "band_gap_eV": 1.29, "band_gap_with_spin_orbit_eV": 1.31, "magnetic_order": "none"}, "notes_on_the_results": {"notes": ["With 2% less and more volume (steps of 0.02 in ln V), and the shape and atoms relaxed, the pressure changes by +2.21 and −1.99 GPa, which is a bulk modulus of 105 GPa. Each 1% of volume changes a by 0.27%, b by 0.46% and c by 0.28%.", "The r²SCAN gap changes by +57 meV when squeezed and by −60 meV when stretched, so dE/d ln V is −2.94 eV and dE/dP is 28.0 meV per GPa.", "The gap stays direct, so the least direct gap has nearly the same slope.", "A small strain leads to a lower energy, so the structure may be unstable, and these results are for it with its symmetry kept."]}, "run_times": {"this_property": ["r²SCAN relaxation in a fixed cell, 6 runs (64 atoms, 48 k-points): from 2.4 min (4 steps) to 5.1 min (6 steps) on 16 vCPUs (Intel Xeon), summing to 19 min.", "r²SCAN single point with band energies, 3 runs (64 atoms, 15 k-points, bands at 16 k-points): 12 to 20 s each on 16 vCPUs, summing to 45 s.", "Together these used 5.2 vCPU-hours."]}}